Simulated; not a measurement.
{"formula": "ScWB4", "space_group": "Immm", "property": "optical response and colour of a metal", "method": {"name": "r²SCAN", "program": "dft", "known_error": "In our tests on 21 metals, its reflectance near 633 nm missed the measured one by 4 percentage points in the median, but by 19 to 28 in copper, TiN and AuAl₂, and in an earlier test by 38 in VN."}, "notes": ["The spectrum is that of independent particles, without local fields or spin–orbit coupling. The free electrons' damping isn't calculated, but taken as 0.1 eV. The transitions between bands are smeared by 0.1 eV, and their lifetimes, which would smooth peaks and dips, are left out.", "A reflectance is a flat surface's at normal incidence, and the colour is that of its mirror reflection in daylight. They and ε are means over polarisations. The film is free-standing and has that mean ε, and the sunlight is AM1.5G. The sphere is far smaller than the wavelength, and a value for a range is a mean over photon energy. The dip is the lowest clear local minimum from 390 to 750 nm, and its place is only rough.", "The lowest plasmon is taken as the first energy at which ε₁ rises through zero with an ε₂ under 2, or under 5 if that zero is sharp. The strongest peak of energy loss can lie far higher. Over 8 eV ε₁ often grazes zero, so the plasmon can be many eV wide, and another zero could have counted. Its energy hasn't been tested against measurement."], "values": {"unscreened_plasma_energy_of_free_electrons_eV": 6.08, "least_unscreened_plasma_energy_over_polarisations_eV": 5.02, "polarisation_of_plasmon_and_onset": "along b", "lowest_plasmon_eV": 23.65, "interband_onset_eV": null, "reflectance_percent": {"450 nm": 51, "550 nm": 55, "633 nm": 49, "650 nm": 48}, "permittivity_at_633_nm": {"ε1": 3.1, "ε2": 17}, "dip_in_reflectance": {"wavelength_nm": 660, "reflectance_percent": 48}, "interband_ε2": {"0.5 eV": 52, "0.75 eV": 30, "1 eV": 21, "1.25 eV": 17, "1.5 eV": 15, "2 eV": 18, "3 eV": 12, "5 eV": 8.5}, "colour_CIELAB": {"L*": 78, "a*": -5, "b*": 2, "C*": 5}, "sunlight_absorbed_by_an_opaque_piece_percent": 40, "daylight_through_a_10_nm_film_percent": 24, "width_of_hyperbolic_range_eV": 0.0, "absorption_of_a_small_sphere_in_water_um2_per_um3": {"400 to 700 nm": 16, "700 to 1350 nm": 6.8}, "mean_interband_ε2_from_800_to_2500_nm": 24}, "structure": {"cell": {"a": 3.08, "b": 5.298, "c": 6.658}, "sites": [["Sc", "2a", 0, 0, 0], ["W", "2c", 0.5, 0.5, 0], ["B", "8l", 0, 0.3357, 0.2516]], "relaxed_in": "r²SCAN", "starting_structure": "a calculated one, made by putting other elements into a structure from the Materials Project or the Crystallography Open Database and relaxing it with the learned potential PET-OMat"}, "ground_state": {"method": "r²SCAN", "program": "dft", "energy_above_hull_meV_per_atom": 58, "magnetic_order": "none"}, "notes_on_the_results": {"notes": ["The free electrons' plasma energy is 6.08 eV (5.0 along a, 6.6 along b and 6.5 along c). The plasmon is given for light polarised along b, where the crystal conducts best. That polarisation's ε₁ first rises through zero at 1.82 eV, but with an ε₂ of 15 that is too damped to count as a plasmon. The lowest zero that is sharp, or has little loss, is the plasmon at 23.65 eV.", "Up to 8 eV, the mean ε₂ of the transitions between bands has a local peak of 19 at 2.2 eV. For light polarised along b, the ε₂ of the transitions between bands is already over 1 at 0.3 eV, the lowest energy that is looked at, so no onset is given. A clear window, in which it stays under 1 just above the plasmon, is looked for only where the plasmon lies under 5 eV.", "At 633 nm, by axis, ε is 8.2 + 14i along a, 1.9 + 17i along b and −0.73 + 21i along c. Depending on the polarisation, it reflects 43% along a, 49% along b and 55% along c, a contrast of 12 points.", "The absorption of a small sphere of it in water has no strong, clear peak between 0.5 and 5 eV, but rises to 41 μm² per μm³ by 5 eV. The sphere's plasmon needs ε₁ near −3.5 and a small ε₂.", "From 1.47 eV to 3.58 eV, ε₁ is negative for one polarisation and positive for another, and that is the widest of several such stretches. But to count as hyperbolic it has to be larger in size than ε₂ in both, and no such range is 0.05 eV wide. Within that stretch it comes nearest at 1.64 eV, where ε is 5.4 + 13i along a, −4.3 + 14i along b and −7.7 + 18i along c."]}, "run_times": {"this_property": ["r²SCAN single point with independent-particle optics (6 atoms, 1,152 k-points, 30 empty bands): 3.2 min on 4 vCPUs (AMD EPYC)."]}}